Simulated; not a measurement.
{"step": "AlH3(N(CH3)3)* → AlH2(N(CH3)3)* + H*", "covered_by": "Br*, 10 in the cell, or 7.3 a nm²", "face": "γ-TiAl(110)", "about": "Part of a network of reactions for the thermal atomic layer deposition of TiAl on itself. The slab was cut from the crystal at rev-vdW-DF2's lattice (a = 2.808, c = 4.064 Å), and is 8.4 Å thick, with its lowest 57% of atoms held and Al outermost. Its indices are those of the usual four-atom cell, whose a is √2 times that one. In rev-vdW-DF2 it had the lowest surface energy, by only 1 to 3%, of 8 endings of 5 low-index faces that aren't polar, each in its smallest cell, at chemical potentials midway between those of the film's equilibria with its two neighbouring solids. In rev-vdW-DF2's tests of this slab with Cl, CO and an adatom, a finer k-mesh than the energies' moved an energy of adsorption by up to 0.02 eV (1.3%), a wider cell (where the site was the same) by 0.02 eV (1.4%), and more held layers by 0.09 eV (6.0%), where the percentages are of those energies' mean size. The film is taken to be this form of the crystal, though it may grow in another, or be amorphous. The clean slab has no moment in rev-vdW-DF2, but r²SCAN+rVV10 has a magnetic state that is 5 meV an atom lower, which isn't used.", "method": "Plane-wave PAW DFT in our DFT code. rev-vdW-DF2 made the structures and vibrations, from starts that learned potentials proposed, and r²SCAN+rVV10, optB88-vdW and RPBE are single points on those structures. optB88-vdW is close kin to rev-vdW-DF2, so their agreement shows little. RPBE has no dispersion, so it binds large fragments too weakly, to the slab and to each other. A star marks what is adsorbed. Energies are electronic, with no zero-point energy unless they say so. PET-MAD ran with D3 dispersion. The slab is Al48Ti36, with its lowest 48 atoms held, in a cell of 1.37 nm² by 27.5 Å, with a dipole correction. Its k-mesh is 2×2 shifted for structures and 3×3 for energies, which are extrapolated from a Gaussian smearing of 0.2 eV. Each energy had a search for lower electronic states. rev-vdW-DF2's also tested for a magnet, and the other methods have spin only where it found one. In a bond or a structure the slab's atoms are marked (s) and the layer's (l), and z is from the slab's highest atom under the layer alone. Atoms count as bonded within 1.22 times the sum of their covalent radii plus 0.1 Å, and hollows of different stacking aren't told apart. Wavenumbers are with the slab held still, so by the reduced mass the stretch of a bond to one of its atoms is too low, by up to about half where that atom is much the lighter. The layer is held still too, so the stretch of a heavy atom's bond to one of its light atoms can be several times too low. The layer's copies are spectators, and whatever the equation names is added to them. Every structure has that same count, which stay whole on the slab but are arranged anew, and its energy is taken against the layer alone, as its own search arranged it, which needn't be the lowest way. What is added can squeeze the spectators into the rest of a small cell, which can cost more than on a wide face at this coverage. Only a metal atom that is added, bare or in a complex, may bond to spectators, and not if one of its ligands is their like. Any other bond to one counts as another species, and so as another step. Whether such a layer would form, or last at a process's temperature, isn't tested here. Each reactant and product is at its lowest found, in a cell of its own with the whole layer. But AlH3(N(CH3)3)* was sought by landing the free molecule, so a lower form may lie behind a barrier. A path may pass through such a form, and the values still count from the given one.", "the_layer_alone_in_rev-vdW-DF2": {"copies_by_their_bonds": {"Br to 2 Al": 4, "Br to 1 Al": 3, "Br to 1 Al and 2 Ti": 2, "Br to 1 Al and 1 Ti": 1}, "it_rebuilds_the_face": "It moves atoms of the slab by up to about 1.3 Å."}, "search": "The learned potential PET-MAD began 18 scans and 40 guesses with the bonds half made, tried tops in 64 further arrangements of the spectators, and refined the lowest. DFT tried 3 of its lowest paths, and a lower one may exist. Moves between sites, of the spectators too, are taken to be faster than the step.", "known_errors": ["Against 15 barriers of small molecules on Ru, Rh, Ir and NiAl, derived from measurements (three are those of functionals that match molecular beams, one of them RPBE), the mean absolute error was 0.41 eV (46% of the mean size) in rev-vdW-DF2, 0.50 (55%) in r²SCAN+rVV10, 0.35 (39%) in optB88-vdW and 0.16 (18%) in RPBE. On average rev-vdW-DF2 put the 7 from the gas 0.56 eV (77%) too low, the 5 splittings on the surface 0.29 eV (31%) too low and the 3 recombinations 0.28 eV (22%) too high. In rev-vdW-DF2, 29 differences between them of over 0.2 eV (0.87 on average) were 58% off, and 86% had the right sign. So rev-vdW-DF2 missed our pass mark (0.2 eV and 25%, with differences under 50% off and 85% right in sign). RPBE met it. Trends between faces are barely tested. No measured case had a halogen, a precursor or a large ligand, or was on Mo or a silicide.", "In all 26 whole reactions that were checked against tabulated enthalpies (of metal halides, carbonyls and RuO₄), all four methods put the way from the gaseous precursor to the film too far uphill, by a mean 1.6 to 1.9 eV a molecule (47% to 57% of the mean size). Their spread doesn't show this error, and how it's shared among the steps is unknown.", "That check is of clean faces. Among spectators only two values were checked, water's binding among O on Ru and CO's barrier to burning among O on Rh (with 0.44 of a layer, against the measured 0.5), and the mean absolute error was 0.18 eV (20% of the mean size) in rev-vdW-DF2, 0.33 (37%) in r²SCAN+rVV10, 0.18 (21%) in optB88-vdW and 0.27 (30%) in RPBE. These are too few for a pass.", "A lower arrangement may exist. A fragment that is no step's reactant has seldom had such a start.", "Of 161 random states and tops on covered faces, a search twice as long from another seed found one lower by over 0.1 eV for 29 (18%), by 1.12 eV at most, and only a higher one for 25. It found one for 1 of the 2 that had none.", "In 14 random cases with no spin in the narrower cells, VASP's r²SCAN+rVV10 gave the saddles' heights over their two ends within 0.008 eV of this program's on average (1.0% of their mean size), and 0.04 eV at worst."], "outcome": "The top is a saddle that was converged on DFT's forces, with a negative curvature along its mode. DFT relaxations from its two sides gave the structures before and after it. Those could stop at 0.05 eV/Å, so either may be a shelf and no true minimum.", "top_above_the_reactants_eV": {"covered": {"r²SCAN+rVV10": 0.32, "optB88-vdW": 0.35, "RPBE": 0.31}, "clean": {"r²SCAN+rVV10": 0.23, "optB88-vdW": 0.28, "RPBE": 0.3}}, "top_above_the_free_molecule_eV": {"covered": {"rev-vdW-DF2": -1.76, "r²SCAN+rVV10": -1.94, "optB88-vdW": -1.7, "RPBE": -0.48, "range": "1.46 eV, 99% of their mean size (0.24 eV without RPBE)", "signs": "agree"}, "clean": {"rev-vdW-DF2": -1.68, "r²SCAN+rVV10": -1.94, "optB88-vdW": -1.55, "RPBE": -0.74}}, "rise_of_the_top_from_the_clean_face_eV": {"r²SCAN+rVV10": 0.0, "optB88-vdW": -0.15, "RPBE": 0.25, "signs": "differ, but only by RPBE's"}, "rates": {"about": "By transition-state theory, at kT/h over the highest in free energy of the top and the two sides, with no tunnelling, diffusion or count of equivalent paths. Where two fragments meet, a constant is per site, and is to be multiplied by both coverages. The adsorbate's atoms vibrate harmonically on a rigid slab, with imaginary modes and those under 50 cm⁻¹ raised to that, which understates the entropy of what is loosely bound. They leave out the layer's own vibrations and the entropy of its arrangements. The products apart have no energy here, so no rise to them is counted.", "°C": [200, 300, 400], "forward": {"rev-vdW-DF2_zero_point_change_to_the_top_eV": -0.06, "rev-vdW-DF2_prefactor_over_the_top_at_300_°C_per_s": "5.8e+12", "log10_rate_constant_per_s": {"rev-vdW-DF2": [11.0, 11.4, 11.6], "r²SCAN+rVV10": [10.0, 10.5, 10.9], "optB88-vdW": [9.6, 10.2, 10.6], "RPBE": [10.0, 10.6, 10.9], "range": [1.4, 1.2, 1.0], "range_without_RPBE": [1.4, 1.2, 1.0]}}, "from_the_gas": {"about": "Of an ideal gas that is trapped at every collision, and then either leaves or takes this step, on 15 sites a nm². It assumes a free way to where the path begins, which may be a ready hole in the layer, so the real chance may be orders of magnitude lower.", "collisions_per_site_and_s_at_10_Pa": [8600.0, 7800.0, 7200.0], "log10_chance_per_collision_if_the_way_in_is_free": {"rev-vdW-DF2": [0.0, 0.0, 0.0], "r²SCAN+rVV10": [0.0, 0.0, 0.0], "optB88-vdW": [0.0, 0.0, 0.0], "RPBE": [-1.0, -1.7, -2.2], "range": [1.0, 1.7, 2.2], "range_without_RPBE": [0.0, 0.0, 0.0]}}}, "in_rev-vdW-DF2": {"apart": {"AlH3(N(CH3)3)*": "Al to 3 Al; H to 1 Al (×3); Al to a spectator's Br", "H*": "H to 1 Al and 2 Ti"}, "along_the_path": {"before": {"eV_against_the_top_on_the_structures_mesh": -0.03, "parting_Al1–H17_Å": 1.89, "bonded": "Al to 2 Al; H to 1 Al (×2); H to 1 Ti; Al to a spectator's Br (×2)"}, "top": {"eV_against_the_top_on_the_structures_mesh": 0.0, "parting_Al1–H17_Å": 2.17, "bonded": "Al to 2 Al; H to 1 Al (×2); H to 1 Al and 1 Ti; Al to a spectator's Br (×2)"}, "after": {"eV_against_the_top_on_the_structures_mesh": -0.38, "parting_Al1–H17_Å": 3.15, "bonded": "Al to 2 Al; H to 1 Al (×2); H to 1 Al and 2 Ti; Al to a spectator's Br (×2)"}}, "at_the_top": {"bonds_to_the_slab_Å": {"Al1–Al(s)": [2.97, 3.04], "H15–Al(s)": [1.75], "H16–Al(s)": [1.74], "H17–Ti(s)": [1.87], "H17–Al(s)": [1.95]}, "own_bonds_Å": {"Al1–N6": 2.08, "C2–N6": 1.5, "N6–C7": 1.49, "N6–C11": 1.49, "Al1–H15": 1.72, "Al1–H16": 1.71}, "bader_charge_e": -0.08, "bader_charges_e": {"Al1": 2.27, "C2": 0.26, "N6": -1.13, "C7": 0.29, "C11": 0.27}, "work_function_eV": {"the_layer_alone": 5.24, "with_it": 4.07}, "wavenumbers_cm-1": "357i 50 83 97 120 189 207 257 282 293 307 327 329 416 419 514 618 652 754 797 961 972 1037 1079 1085 1088 1123 1216 1219 1223 1343 1394 1395 1427 1432 1433 1434 1439 1455 1459 1464 1571 2932 2939 2943 3009 3021 3023 3040 3059 3060", "to_the_nearest_spectators_Å": ["Al1–Br(l) 2.45", "Al1–Br(l) 2.51", "H14–Br(l) 2.77"], "structure_Å": "Al1 0.00 0.00 1.70; C2 -0.80 2.16 3.46; H3 -0.26 2.80 2.74; H4 -0.82 2.66 4.43; H5 -1.82 1.97 3.11; N6 -0.07 0.86 3.59; C7 -0.77 0.03 4.62; H8 -0.70 0.54 5.59; H9 -1.82 -0.09 4.34; H10 -0.29 -0.96 4.68; C11 1.31 1.13 4.08; H12 1.25 1.71 5.01; H13 1.83 0.19 4.27; H14 1.86 1.72 3.33; H15 -1.23 1.02 1.07; H16 1.19 1.14 1.23; H17 -0.21 -0.94 -0.24; Al(s) 1.75 1.13 -0.42; Al(s) -1.55 1.17 -0.64; Ti(s) 0.26 -0.42 -1.98; Al(s) -1.97 -1.69 -0.56; Br(l) 1.83 -1.60 2.04; Br(l) -1.82 -1.70 2.00; Br(l) 2.24 4.04 1.88"}}, "notes": ["The two faces' tops are bound in unlike ways, so their difference includes a change of path."], "doubts": ["The barrier to getting through the layer from the gas has no estimate here, and may be what limits this step.", "Some of these results are doubtful; see the notes after them."], "notes_on_the_results": {"doubts": ["AlH3(N(CH3)3)*, with the layer, moves an atom of the slab by about 1.85 Å, so it doesn't simply lie on the face as that was cut.", "In rev-vdW-DF2 1 of 6 starts of AlH3(N(CH3)3)* didn't stay as they were. The lowest of those moved an atom of the surface by 1.9 Å, 0.35 eV above the given state.", "On PET-MAD 20 of 112 starts of AlH3(N(CH3)3)* broke up, so it may split where it reaches the slab, as most of those starts put it in a ready hole in the layer. Its state is only the lowest that stayed whole.", "H*, with the layer, moves an atom of the slab by about 1.25 Å, so it doesn't simply lie on the face as that was cut.", "In rev-vdW-DF2 1 of 5 starts of H* didn't stay as they were. The lowest of those moved an atom of the surface by 1.9 Å, 0.00 eV below the given state, which may be short-lived.", "The top, with the layer, moves an atom of the slab by about 1.27 Å, so it doesn't simply lie on the face as that was cut."]}, "run_times": ["a search for a fragment's layers with the learned potential PET-MAD (104 atoms): 5,865 s on 16 vCPUs (AMD EPYC).", "anneals by molecular dynamics, and relaxations with a learned potential, and not DFT (94 atoms): 144 s on one shared H100.", "relaxations with a learned potential, and not DFT (94 atoms): 2 s on one shared H100.", "rev-vdW-DF2 relaxation of a slab in our DFT code, 5 runs (94 atoms): 99 to 204 s each on 16 vCPUs (AMD EPYC, Intel Xeon).", "rev-vdW-DF2 single point on a slab in our DFT code, with a search for lower electronic states, 4 runs (94 to 111 atoms): 22 to 839 s each on 16 vCPUs (AMD EPYC, Intel Xeon).", "a search for a fragment's poses with the learned potential PET-MAD (101 atoms): 606 s on 16 vCPUs (AMD EPYC).", "a search for a step's saddles with the learned potential PET-MAD, 2 runs (101 to 111 atoms): 1,276 to 1,958 s each on 16 vCPUs (AMD EPYC, Intel Xeon).", "a search for a fragment's poses among spectators with the learned potential PET-MAD (111 atoms): 3,912 s on 16 vCPUs (Intel Xeon).", "rev-vdW-DF2 search for a saddle and its ends in our DFT code, with the learned potential PET-MAD choosing the steps (111 atoms): 762 s on 16 vCPUs (AMD EPYC).", "r²SCAN+rVV10 single point on a slab in our DFT code, with a search for lower electronic states, 2 runs (94 to 111 atoms): 202 to 263 s each on 16 vCPUs (AMD EPYC, Intel Xeon).", "optB88-vdW single point on a slab in our DFT code, with a search for lower electronic states, 2 runs (94 to 111 atoms): 56 to 57 s each on 16 vCPUs (AMD EPYC).", "RPBE single point on a slab in our DFT code, with a search for lower electronic states, 2 runs (94 to 111 atoms): 42 to 53 s each on 16 vCPUs (AMD EPYC).", "rev-vdW-DF2 force constants of an adsorbate by finite differences in our DFT code, 3 runs (111 atoms): 671 to 935 s each on 16 vCPUs (AMD EPYC, Intel Xeon)."]}